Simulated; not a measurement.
{"formula": "BaFeSn2F8", "space_group": "P-1", "property": "band gap", "method": {"name": "HSE06, without phonons or spin–orbit coupling, but for the values that name the coupling", "program": "dft", "known_error": "In our tests on 44 magnetic insulators of 3d metals, HSE06 missed the measured gap, mostly an edge of absorption, by 0.7 eV on average, and was usually too wide."}, "notes": ["Those differ slightly, which adds to the error of any difference between the runs, and can by itself fail a check.", "The least direct gap is taken within one spin.", "Excitations within a partly filled d shell can absorb light far below this gap.", "That is with the moments along c, and is only an estimate, since a magnet's band edges may be other states in the two methods.", "Coordinates of k are in the reciprocal axes of the conventional cell.", "The remaining notes are on the crystal's structure and ground state.", "r²SCAN+U can choose the wrong magnetic order, or give one to a crystal that really has none."], "caution": "The crystal's structure or ground state is in some doubt; see the notes after the results.", "values": {"band_gap_eV": 3.41, "gap_type": "indirect", "valence_top_at": "zone-boundary point k = (0.5, 0, −0.5)", "conduction_bottom_at": "Γ", "least_direct_gap_eV": 3.45, "least_direct_gap_at": "Γ", "band_gap_with_spin_orbit_eV": 3.41, "sizes_of_the_largest_moments_within_atomic_spheres_μB": {"Fe": 3.42}}, "structure": {"cell": {"a": 4.797, "b": 5.232, "c": 7.884, "alpha": 90.58, "beta": 98.59, "gamma": 89.96}, "sites": [["Ba", "1a", 0, 0, 0], ["Fe", "1b", 0, 0, 0.5], ["Sn", "2i", 0.4357, 0.5241, 0.2642], ["F", "2i", 0.1882, 0.2357, 0.7153], ["F", "2i", 0.186, 0.1522, 0.3196], ["F", "2i", 0.3034, 0.6743, 0.5466], ["F", "2i", 0.435, 0.7513, 0.9097]], "relaxed_in": "r²SCAN+U (U = 2.5 eV on Fe)", "starting_structure": "a calculated one from the Alexandria database"}, "ground_state": {"method": "r²SCAN+U", "program": "dft", "energy_above_hull_meV_per_atom": 79, "band_gap_eV": 2.92, "band_gap_with_spin_orbit_eV": 2.92, "magnetic_order": "ferromagnetic", "kind_of_order_is_decided_in_this_method": false}, "notes_on_the_results": {"notes": ["Both edges belong to the minority spin.", "Spin–orbit coupling doesn't change the gap in r²SCAN+U on this structure, and so is taken not to change HSE06's.", "The remaining notes are on the crystal's structure and ground state.", "The magnetic order is undecided, since the lowest states are too close to rank with confidence.", "The gap depends on the order: in r²SCAN+U and on the same k-points, another state, with opposed spins and no net moment, has a gap that is 0.07 eV wider."]}, "run_times": {"this_property": ["HSE06 single point with band energies (12 atoms, 40 k-points, bands at 7 k-points, spin-polarised): 65 s on 16 vCPUs (AMD EPYC).", "PBEsol+U single point, 2 runs (12 atoms, 12 k-points, spin-polarised): 13 to 15 s each on 4 vCPUs (Intel Xeon).", "PBEsol+U search for the lowest filling of the orbitals (12 atoms, 12 k-points, spin-polarised, light settings): 19 s on 4 vCPUs (Intel Xeon).", "HSE06 single point with band energies (12 atoms, 40 k-points, bands at 7 k-points, spin-polarised): 6.6 min on 16 vCPUs (AMD EPYC).", "Together these used 2.1 vCPU-hours."]}}